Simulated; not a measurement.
{"material": "Pm-3m ScPd₃(100) on I4₁/amd WB(001)", "family": "joints between two conductors", "design": {"substrate": "WB", "film": "ScPd3", "fit": 1}, "method": "One abrupt interface between two stoichiometric slabs in vacuum, at 0 K, with the film strained to the substrate. Indices are on the axes of each space group's standard setting. Each crystal was relaxed beforehand in r²SCAN+rVV10 in VASP. The learned potential PET-MAD ranked its faces and endings, and with D3 chose the arrangement, and but for magnetic metals and some other magnets set the film's thinning and inner displacements and each slab's far face, which DFT holds as they are. r²SCAN+rVV10 in our DFT code (PAW, 480 eV, dipole correction) relaxed up to 6 Å on each side of the interface, and the same atoms of each slab alone, for up to three pairs of endings. The values are those of the pair with the highest work of separation less the cost of its two cuts, which is the potential's less what the bare slabs gain in DFT.", "check_against_measurements": {"summary": "The works were compared with published values for 30 pairs. The 6 pairs of solid elements, whose values rest on estimated surface energies, were 0.27 J/m² off (root mean square), but the 24 of a metal on a carbide, nitride or boride, mostly measured as liquid drops and then raised by 28% (the median by which the solid metals' calculated surface energies exceed their liquids' measured surface tensions), were 1.3 J/m² too high on average, and their differences hardly beat predicting none (1.15 against 1.26 J/m²). The work functions of 41 faces, nearly all of elements, were 0.31 eV off, and 0.11 eV too low on average. Works between other compounds, and the distance, are unchecked. About a fifth of the library was added after this comparison: most of its magnets, ordered alloys and semimetals, every crystal of over 24 atoms, and those with Pr, Nd or a noble gas.", "properties": {"work of separation": {"bar": "missed, with an error in a change of 1.18 J/m², against a bar of 0.45 and 1.44 for predicting no change", "least_change_taken_as_resolved": "1.45 J/m²"}, "contact potential": {"bar": "missed, with an error in a change of 0.41 eV, against a bar of 0.30 and 0.82 for predicting no change", "least_change_taken_as_resolved": "0.45 eV"}}}, "warnings": ["Nothing tests whether the two crystals would react, or whether this interface could be grown. Other faces, endings or oxygen contents can give very different values."], "substrate": {"formula": "WB", "space_group": "I4_1/amd", "lattice_lengths_A": [3.123, 3.123, 16.836], "face": "(001)", "cells_in_the_ending": 1, "outer_planes_before_relaxing": "B, W at 0.7 Å, W at 2.5 Å", "bare_work_function_eV": 4.67}, "film": {"formula": "ScPd3", "space_group": "Pm-3m", "lattice_lengths_A": [3.966, 3.966, 3.966], "face": "(100)", "cells_in_the_ending": 1, "outer_planes_before_relaxing": "Pd₂, ScPd at 2.0 Å", "note": "The lattice lengths are the unstrained crystal's, and the bare levels the strained film's.", "bare_work_function_eV": 4.75}, "fit": "5 cells of ScPd₃(100) on 8 of WB(001), with [02-1] along [1-10], in 78.0 Å² and 156 atoms; the film is strained by −0.4% and −0.4% in the plane and +0.6% along its normal", "values": {"work_of_separation_J_per_m2": 3.77, "shortest_distance_across_A": 2.04, "contact_potential_eV": 0.08}, "standard_errors": {"work_of_separation_J_per_m2": 0.02, "contact_potential_eV": 0.29, "shortest_distance_across_A": 0.01}, "definitions": {"work_of_separation_J_per_m2": "The energy to part the interface into two relaxed slabs, with the film still strained.", "shortest_distance_across_A": "The shortest distance between an atom of the substrate and one of the film.", "contact_potential_eV": "The film's work function less the substrate's, on the bare faces that join.", "standard_errors": "Rough allowances for tied endings, a field in a slab, charge in r²SCAN's bands or a semimetal's gap on the k-mesh. They aren't statistical, and leave out the method's own error."}, "search": ["the learned potential PET-MAD, with D3's dispersion, relaxed 32 placings of 2 pairs of endings, and has a work of separation of 3.69 J/m² for this one", "WB ends, before relaxing and in one cell of its face, in B, W at 0.7 Å, W at 2.5 Å", "ScPd₃ ends, before relaxing and in one cell of its face, in Pd₂, ScPd at 2.0 Å"], "other_endings": ["in the same DFT with ScPd₃ ending in ScPd, Pd₂ at 2.0 Å, which ranks 0.05 J/m² behind: contact potential −0.50 eV and work of separation 3.73 J/m² (its joined cell's furthest atom, of B, moved 0.39 Å)", "another pair of endings ties with the first, in this ranking or in the potential's alone, so its values could have come first"], "bonding": "shortest distance across 2.04 Å (Pd–B, the film's atom first); contacts within 1.17 times their covalent radii and 0.7 Å of both atoms' shortest: Pd–B 17.9 per nm² at 2.04–2.45 Å, Pd–W 10.3 per nm² at 2.60–2.74 Å", "structure": {"cell_A": [[6.247, 6.247, 0.0], [-6.247, 6.247, 0.0], [0.0, 0.0, 38.4]], "symbols": "B W W B B W W B B W W B B W W B B W W B B W W B B W W B B W W B B W W B B W W B B W W B B W W B B W W B B W W B B W W B B W W B B W W B B W W B B W W B B W W B B W W B B W W B B W W B B W W B Sc Pd Pd Pd Sc Pd Pd Pd Sc Pd Pd Pd Sc Pd Pd Pd Sc Pd Pd Pd Sc Pd Pd Pd Sc Pd Pd Pd Sc Pd Pd Pd Sc Pd Pd Pd Sc Pd Pd Pd Sc Pd Pd Pd Sc Pd Pd Pd Sc Pd Pd Pd Sc Pd Pd Pd Sc Pd Pd Pd", "substrate_atoms": 96, "positions_from_the_learned_potential_A": [[-1.56, 6.25, 7.68], [-3.12, 4.68, 8.17], [-1.56, 6.24, 9.99], [-0.0, 4.68, 10.62], [-1.56, 4.68, 11.71], [3.12, 9.37, 12.4], [-1.56, 4.69, 14.17], [0.0, 6.25, 14.88], [0.0, 4.68, 15.92], [-1.56, 3.12, 16.56], [-0.03, 4.7, 18.38], [-1.57, 3.13, 18.8], [-1.56, 9.37, 7.68], [-3.12, 7.81, 8.17], [-1.56, 9.37, 9.99], [-0.0, 7.81, 10.62], [-1.56, 7.81, 11.71], [-3.13, 6.25, 12.4], [-1.56, 7.8, 14.17], [0.0, 9.37, 14.85], [0.0, 7.8, 15.93], [-1.56, 6.24, 16.61], [0.02, 7.84, 18.39], [-1.57, 6.24, 18.97], [1.56, 3.12, 7.68], [-0.0, 1.56, 8.17], [1.56, 3.12, 9.99], [-3.13, 7.81, 10.62], [-4.69, 7.81, 11.71], [6.24, 6.25, 12.4], [-4.69, 7.8, 14.18], [3.12, 3.12, 14.86], [-3.13, 7.81, 15.92], [-4.69, 6.25, 16.64], [-3.09, 7.78, 18.39], [-4.7, 6.23, 19.06], [1.56, 6.25, 7.68], [-0.0, 4.68, 8.17], [1.56, 6.24, 9.99], [3.12, 4.68, 10.62], [1.56, 4.68, 11.71], [-0.0, 3.12, 12.4], [1.56, 4.69, 14.18], [3.12, 6.25, 14.88], [3.12, 4.69, 15.92], [1.56, 3.12, 16.6], [3.09, 4.65, 18.38], [1.57, 3.1, 18.93], [1.56, 9.37, 7.68], [-0.0, 7.81, 8.17], [1.56, 9.37, 9.99], [3.12, 7.81, 10.62], [1.56, 7.81, 11.71], [-0.0, 6.25, 12.4], [1.56, 7.8, 14.18], [3.12, 9.37, 14.86], [3.12, 7.8, 15.92], [1.56, 6.25, 16.65], [3.16, 7.79, 18.37], [1.54, 6.23, 19.14], [-4.69, 6.25, 7.68], [-0.0, 10.93, 8.17], [-4.69, 6.24, 9.99], [-3.13, 4.68, 10.62], [1.56, 10.93, 11.71], [-0.0, 9.37, 12.4], [-4.69, 4.69, 14.18], [-3.13, 6.25, 14.88], [-3.13, 4.69, 15.92], [1.56, 9.37, 16.6], [-3.16, 4.65, 18.38], [1.58, 9.34, 18.94], [4.68, 6.25, 7.68], [3.12, 4.68, 8.17], [4.68, 6.24, 9.99], [-0.0, 10.93, 10.62], [-1.56, 10.93, 11.71], [3.12, 3.12, 12.4], [4.69, 4.69, 14.17], [-6.24, 6.25, 14.88], [0.0, 10.93, 15.92], [-1.56, 9.37, 16.56], [-0.03, 10.95, 18.4], [-1.56, 9.38, 18.8], [-1.56, 3.12, 7.68], [3.12, 7.81, 8.17], [-1.56, 3.12, 9.99], [-0.0, 1.56, 10.62], [4.68, 7.81, 11.71], [3.12, 6.25, 12.4], [4.69, 7.8, 14.17], [0.0, 3.12, 14.85], [0.0, 1.56, 15.93], [4.69, 6.24, 16.61], [0.02, 1.59, 18.42], [4.67, 6.23, 18.96], [4.06, 7.22, 30.72], [-0.94, 10.96, 30.71], [-0.32, 0.34, 28.79], [3.43, 5.34, 28.79], [4.06, 7.22, 26.76], [-0.94, 10.97, 26.79], [-0.32, 0.34, 24.8], [3.43, 5.35, 24.8], [4.05, 7.24, 22.85], [-0.93, 10.96, 22.82], [5.92, 6.51, 20.78], [3.44, 5.44, 20.88], [-4.69, 5.97, 30.72], [-3.44, 3.47, 30.71], [-2.82, 5.34, 28.79], [0.93, 10.34, 28.79], [-4.69, 5.97, 26.76], [-3.44, 3.47, 26.79], [-2.81, 5.34, 24.8], [0.94, 10.34, 24.8], [-4.68, 5.97, 22.84], [-3.43, 3.47, 22.82], [-2.79, 5.43, 20.87], [1.0, 10.32, 20.82], [2.81, 3.47, 30.72], [-2.19, 7.22, 30.71], [-1.57, 9.09, 28.79], [-4.06, 7.84, 28.79], [2.81, 3.47, 26.76], [-2.19, 7.22, 26.79], [-1.56, 9.1, 24.82], [-4.06, 7.84, 24.81], [2.83, 3.47, 22.86], [-2.18, 7.25, 22.84], [-1.6, 9.08, 20.83], [-4.18, 7.83, 20.81], [0.31, 8.47, 30.72], [1.56, 5.97, 30.71], [2.18, 7.84, 28.79], [-0.32, 6.59, 28.79], [0.31, 8.46, 26.76], [1.56, 5.97, 26.79], [2.17, 7.85, 24.8], [-0.32, 6.59, 24.81], [0.29, 8.47, 22.83], [1.53, 5.97, 22.85], [2.09, 7.83, 20.8], [-0.3, 6.49, 20.76], [-0.94, 4.72, 30.72], [0.31, 2.22, 30.71], [0.93, 4.09, 28.79], [-1.57, 2.84, 28.79], [-0.94, 4.72, 26.76], [0.31, 2.22, 26.79], [0.93, 4.09, 24.81], [-1.57, 2.84, 24.82], [-0.94, 4.69, 22.84], [0.29, 2.21, 22.83], [1.04, 4.08, 20.82], [-1.55, 2.83, 20.83]], "relaxed_positions_A": [[-1.56, 6.25, 7.68], [-3.12, 4.68, 8.17], [-1.56, 6.24, 9.99], [-0.0, 4.68, 10.62], [-1.56, 4.68, 11.71], [3.12, 9.37, 12.4], [-1.56, 4.69, 14.18], [0.0, 6.25, 14.9], [0.0, 4.69, 15.93], [-1.56, 3.13, 16.56], [-0.03, 4.69, 18.38], [-1.57, 3.14, 18.79], [-1.56, 9.37, 7.68], [-3.12, 7.81, 8.17], [-1.56, 9.37, 9.99], [-0.0, 7.81, 10.62], [-1.56, 7.81, 11.71], [-3.13, 6.25, 12.4], [-1.56, 7.8, 14.17], [0.0, 9.37, 14.86], [-0.0, 7.81, 15.93], [-1.56, 6.24, 16.62], [-0.0, 7.85, 18.39], [-1.59, 6.24, 18.97], [1.56, 3.12, 7.68], [-0.0, 1.56, 8.17], [1.56, 3.12, 9.99], [-3.13, 7.81, 10.62], [-4.69, 7.81, 11.71], [6.24, 6.25, 12.4], [-4.69, 7.8, 14.18], [3.12, 3.12, 14.86], [-3.12, 7.8, 15.92], [-4.7, 6.25, 16.67], [-3.09, 7.8, 18.38], [-4.71, 6.24, 19.13], [1.56, 6.25, 7.68], [-0.0, 4.68, 8.17], [1.56, 6.24, 9.99], [3.12, 4.68, 10.62], [1.56, 4.68, 11.71], [-0.0, 3.12, 12.4], [1.56, 4.7, 14.18], [3.12, 6.25, 14.9], [3.12, 4.69, 15.92], [1.56, 3.12, 16.61], [3.1, 4.68, 18.37], [1.58, 3.1, 18.94], [1.56, 9.37, 7.68], [-0.0, 7.81, 8.17], [1.56, 9.37, 9.99], [3.12, 7.81, 10.62], [1.56, 7.81, 11.71], [-0.0, 6.25, 12.4], [1.56, 7.8, 14.19], [3.11, 9.37, 14.86], [3.12, 7.81, 15.92], [1.55, 6.26, 16.68], [3.16, 7.81, 18.37], [1.53, 6.23, 19.17], [-4.69, 6.25, 7.68], [-0.0, 10.93, 8.17], [-4.69, 6.24, 9.99], [-3.13, 4.68, 10.62], [1.56, 10.93, 11.71], [-0.0, 9.37, 12.4], [-4.69, 4.69, 14.18], [-3.13, 6.25, 14.9], [-3.13, 4.69, 15.93], [1.55, 9.37, 16.61], [-3.15, 4.66, 18.39], [1.57, 9.34, 18.96], [4.68, 6.25, 7.68], [3.12, 4.68, 8.17], [4.68, 6.24, 9.99], [-0.0, 10.93, 10.62], [-1.56, 10.93, 11.71], [3.12, 3.12, 12.4], [4.69, 4.69, 14.17], [-6.24, 6.25, 14.9], [-0.0, 10.94, 15.93], [-1.56, 9.37, 16.56], [-0.04, 10.93, 18.41], [-1.58, 9.38, 18.79], [-1.56, 3.12, 7.68], [3.12, 7.81, 8.17], [-1.56, 3.12, 9.99], [-0.0, 1.56, 10.62], [4.68, 7.81, 11.71], [3.12, 6.25, 12.4], [4.68, 7.8, 14.17], [0.01, 3.12, 14.86], [-0.0, 1.56, 15.93], [4.69, 6.25, 16.62], [-0.0, 1.6, 18.42], [4.66, 6.24, 18.97], [4.06, 7.2, 30.7], [-0.94, 10.95, 30.69], [-0.31, 0.33, 28.76], [3.44, 5.33, 28.77], [4.06, 7.2, 26.74], [-0.93, 10.95, 26.77], [-0.31, 0.33, 24.78], [3.44, 5.33, 24.78], [4.07, 7.22, 22.84], [-0.93, 10.95, 22.8], [5.93, 6.49, 20.72], [3.43, 5.41, 20.87], [-4.68, 5.95, 30.7], [-3.43, 3.45, 30.69], [-2.81, 5.33, 28.76], [0.94, 10.33, 28.77], [-4.68, 5.95, 26.74], [-3.43, 3.46, 26.77], [-2.81, 5.33, 24.77], [0.95, 10.33, 24.78], [-4.68, 5.95, 22.85], [-3.41, 3.43, 22.8], [-2.8, 5.4, 20.87], [1.01, 10.31, 20.82], [2.81, 3.46, 30.7], [-2.18, 7.2, 30.69], [-1.56, 9.08, 28.76], [-4.06, 7.83, 28.77], [2.81, 3.45, 26.74], [-2.18, 7.2, 26.77], [-1.55, 9.08, 24.79], [-4.06, 7.82, 24.78], [2.83, 3.44, 22.86], [-2.16, 7.24, 22.79], [-1.57, 9.09, 20.81], [-4.16, 7.79, 20.77], [0.31, 8.45, 30.7], [1.56, 5.95, 30.69], [2.19, 7.83, 28.76], [-0.31, 6.58, 28.77], [0.32, 8.45, 26.74], [1.57, 5.96, 26.77], [2.19, 7.83, 24.78], [-0.31, 6.58, 24.78], [0.3, 8.47, 22.83], [1.53, 5.96, 22.81], [2.07, 7.8, 20.75], [-0.3, 6.44, 20.69], [-0.93, 4.7, 30.7], [0.31, 2.2, 30.69], [0.94, 4.08, 28.76], [-1.56, 2.83, 28.77], [-0.93, 4.7, 26.74], [0.32, 2.21, 26.77], [0.94, 4.08, 24.78], [-1.56, 2.83, 24.8], [-0.95, 4.69, 22.84], [0.3, 2.2, 22.8], [1.05, 4.04, 20.81], [-1.54, 2.82, 20.81]], "largest_force_eV_per_A": 0.066}, "run_times": ["structure search with the learned potential PET-MAD and D3 (156 atoms): 184 s on 16 vCPUs (AMD EPYC).", "r²SCAN+rVV10 relaxation of a slab in our DFT code, 5 runs (60 to 156 atoms): 51 to 260 s each on 16 vCPUs (AMD EPYC, Intel Xeon).", "r²SCAN+rVV10 single point of a slab in our DFT code, 5 runs (60 to 156 atoms): 36 to 412 s each on 16 vCPUs (AMD EPYC, Intel Xeon)."]}